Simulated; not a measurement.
{"formula": "MgAl2Ge2", "space_group": "P-3m1", "property": "band gap", "method": {"name": "HSE06, without phonons or spin–orbit coupling", "program": "dft", "known_error": "In our tests HSE06 closed several narrow gaps, of up to 0.3 eV, and an optical one of 0.75 eV. A zero can also be false where the real crystal has a lower symmetry."}, "structure": {"cell": {"a": 4.094, "c": 6.77}, "sites": [["Mg", "1a", 0, 0, 0], ["Al", "2d", "1/3", "2/3", 0.368], ["Ge", "2d", "1/3", "2/3", 0.7571]], "relaxed_in": "r²SCAN", "starting_structure": "a calculated one from the Materials Project"}, "values": {"band_gap_eV": 0.0}, "ground_state": {"method": "r²SCAN", "program": "dft", "energy_above_hull_meV_per_atom": 0, "band_gap_eV": 0.0, "magnetic_order": "none"}, "notes_on_the_results": {"notes": ["The valence and conduction bands overlap, by at least 0.34 eV."]}, "run_times": {"this_property": ["HSE06 single point with band energies (5 atoms, 196 k-points, bands at 6 k-points): 22 s on 16 vCPUs (AMD EPYC)."]}}